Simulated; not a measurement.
{"formula": "GaAlS3", "space_group": "C2/m", "property": "refractive index and optical absorption", "method": {"name": "r²SCAN+rVV10 by independent particles, moved to HSE06's gap, without excitons, local fields, phonons or spin–orbit coupling", "program": "dft", "known_error": "In our tests on 54 crystals with direct gaps over 1.2 eV, it missed the refractive index measured below the gap by 3% on average, while Abbe numbers were about a quarter too high, and absorption near the edge was often only half the measured."}, "notes": ["Local fields would lower the index and the absorption most for light polarised perpendicular to its layers. In our tests on four layered semiconductors, that index less the one within the layers was 0.2 to 0.6 too high, so a large birefringence may be half the real one, and a small one many times too small or of the wrong sign.", "The onsets share the error of HSE06's gap. In our tests on 150 semiconductors to which it gave 1 to 4 eV, HSE06 missed the measured gap by 0.3 eV on average, and was up to about 1 eV too narrow in ionic ones.", "Coordinates of k are in the reciprocal axes of the conventional cell.", "The remaining notes are on the crystal's structure and ground state.", "The gap in r²SCAN+rVV10 is typically 20 to 30% too narrow, by our tests."], "caution": "The crystal's structure or ground state is in some doubt; see the notes after the results.", "structure": {"cell": {"a": 12.299, "b": 3.488, "c": 9.923, "beta": 94.46}, "sites": [["Ga", "4i", 0.0728, 0, 0.3026], ["Al", "4i", 0.3412, 0, 0.0976], ["S", "4i", 0.1119, 0, 0.7542], ["S", "4i", 0.1509, 0, 0.0766], ["S", "4i", 0.361, 0, 0.5878]], "relaxed_in": "r²SCAN+rVV10", "starting_structure": "a calculated one from the Alexandria database"}, "values": {"refractive_index_at_long_wavelengths": 2.33, "electronic_permittivity": 5.45, "refractive_index_at_589_nm": 2.44, "refractive_index_at_589_nm_by_polarisation": {"at 26° from a": 2.35, "along b": 2.47, "at 31° from c": 2.5}, "birefringence_at_long_wavelengths": 0.142, "birefringence_at_589_nm": 0.152, "abbe_number": 17, "onset_of_direct_absorption_at_1_per_μm_eV": 2.95, "onset_above_band_gap_eV": 0.05, "onset_of_direct_absorption_at_10_per_μm_eV": 4.11, "direct_absorption_at_589_nm_per_μm": 0, "efficiency_of_an_ideal_solar_cell_0.5_μm_thick_by_direct_absorption_percent": 4.2}, "ground_state": {"method": "r²SCAN+rVV10", "program": "dft", "energy_above_hull_meV_per_atom": 116, "magnetic_order": "none"}, "notes_on_the_results": {"notes": ["Every transition is moved up by 0.66 eV, which makes the least direct gap 2.95 eV, as in HSE06. The band gap in HSE06 is 2.91 eV, and without phonons nothing is absorbed between the two.", "The transition across r²SCAN+rVV10's least direct gap, at a point near k = (0, 0.48, 0), is weak: its Kane energy 2|p|²/m is 0.28 eV, as a mean over polarisations. The first transition at that point whose mean Kane energy is 1 eV or more lies 2.54 eV higher.", "Some polarisation reaches 1 per μm at 2.95 eV, and at 3.56 eV all of them do, a spread of 0.62 eV. The first polarisation lies at 34° from c and the last along b, 90° apart.", "Up to 10 eV, the mean ε₂, smoothed by 0.1 eV, has a peak of 10 at 7.3 eV.", "Sunlight (AM1.5G) offers 2.4 mA/cm² above the band gap of 2.91 eV, of which a film 500 nm thick on a mirror, with no reflection at its front, absorbs 1.8. With only the radiative loss of a perfect absorber with that gap, a film's efficiency would be 4.2%.", "The remaining notes are on the crystal's structure and ground state.", "The crystal lies 116 meV per atom above another structure of this formula, one built by analogy with a form of GaCrSe₃, in space group Pnma."]}, "run_times": {"this_property": ["HSE06 single point with band energies (10 atoms, 60 k-points, bands at 6 k-points): 16 s on 16 vCPUs (AMD EPYC).", "r²SCAN+rVV10 single point with independent-particle optics (10 atoms, 96 k-points, 75 bands, k·p interpolation between the k-points): 60 s on 4 vCPUs (Intel Xeon).", "r²SCAN+rVV10 single point with independent-particle optics (10 atoms, 96 k-points, 1 k-point for the optics, 17 empty bands): 36 s on 4 vCPUs (Intel Xeon).", "Together these used 11 vCPU-minutes."]}}